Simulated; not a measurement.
{"formula": "Ba3SrNi", "space_group": "Pm-3m", "property": "orbital make-up of the electronic states", "method": {"name": "r²SCAN, with Löwdin's projections of the states", "program": "our DFT code", "known_error": "In our tests on 61 crystals, our DFT code and VASP agreed within 0.05 eV on a centre and 1 point on a share nine times in ten, but another choice of orbitals often changes a share by 10 to 60% of itself, and typically moves a centre by 0.1 eV, or by 0.3 for an early metal's d and 0.7 for a metal's p."}, "notes": ["Our DFT code projects the states on free atoms' orbitals, made orthogonal by Löwdin's method, and our own script averages over energy, so counts and shares are approximate.", "A shell's centre is the mean energy of the middle 80% of its filled states, over all its element's atoms, and its marks are the means around their 10% and 90% points. Its count includes its share of the bonds, so a formally empty shell has one too.", "Energies are from the Fermi level, and states are counted down to −12 eV, or −17 for Ba 5p. A shell may have gaps between its marks, so its centre is a mean and needn't be a level. Weight in a distant band can pull a mark far out, and the centre too.", "Densities of states are of both spins, and are converged to about 5%, except beside narrow peaks and in dips. Those at the Fermi level are averaged over about 0.1 eV, so beside a steep edge they take in its tail.", "The rest of the states lies in shells that aren't named, such as most elements' outer s, or in no orbital, as between the atoms. Most metals' empty p shells aren't projected on, so their neighbours' counts and shares take in part of that weight.", "The empty d shells of Ba and Sr are projected on for the shares, and not for the counts.", "The d shells of Ba and Sr are wide enough to take in part of the neighbours' states, so their weight at the Fermi level can be too high.", "These states are calculated without spin–orbit coupling, which would split Ba 5p."], "caution": "The crystal's structure or ground state is in some doubt; see the notes after the results.", "values": {"filled_shells": {"Ba 5p": {"electrons_per_atom": 6.0, "centre_eV": -14.24, "lower_mark_eV": -14.4, "upper_mark_eV": -14.1}, "Ni 3d": {"electrons_per_atom": 9.2, "centre_eV": -1.3, "lower_mark_eV": -1.4, "upper_mark_eV": -1.1}}, "states_at_the_fermi_level_per_eV_per_atom": 0.78, "mean_states_per_eV_per_atom_in_ranges_from_the_fermi_level": {"−1.5 to 0 eV": 1.95, "−0.3 to 0 eV": 0.85, "0 to 0.3 eV": 0.65, "0 to 1.5 eV": 1.62}, "shares_at_the_fermi_level_percent": {"Ba 5d": 54, "Sr 4d": 22, "Ni 3d": 3, "the rest": 21}, "states_at_the_fermi_level_per_eV_per_atom_of_its_element": {"Ba 5d": 0.7, "Sr 4d": 0.84, "Ni 3d": 0.13}}, "structure": {"cell": {"a": 6.293}, "sites": [["Ba", "3c", 0, 0.5, 0.5], ["Sr", "1a", 0, 0, 0], ["Ni", "1b", 0.5, 0.5, 0.5]], "relaxed_in": "r²SCAN", "starting_structure": "a calculated one from the Alexandria database"}, "ground_state": {"method": "r²SCAN", "program": "our DFT code", "energy_above_hull_meV_per_atom": 83, "magnetic_order": "none"}, "notes_on_the_results": {"notes": ["Within 1.5 eV of the Fermi level the density of states, per eV and atom and averaged over about 0.1 eV, is highest (6.61) at −1.35 eV. It stays above half of that from −1.48 to −1.18 eV. Within 1.5 eV of the Fermi level it is lowest (0.21) at −0.90 eV.", "The remaining notes are on the crystal's structure and ground state.", "Another structure of this formula, one from Alexandria in space group Cc, lies 38 meV per atom below the crystal."]}, "run_times": {"this_property": ["Our DFT code, r²SCAN single point with density of states, 2 runs (5 atoms, 6×6×6 k-mesh, 11×11×11 k-mesh for the density of states): 40 to 46 s each on 4 vCPUs (Intel Xeon).", "Of these, the runs added for the analysis of the shells (methods run: r²SCAN) used 2.7 vCPU-minutes.", "Of these, the runs added for the analysis of the Fermi level (methods run: r²SCAN) used 3.1 vCPU-minutes.", "A calculation may also rest on runs that weren't added for it."]}}